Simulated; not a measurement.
{"formula": "Nb3AlB8", "space_group": "P6/mmm", "property": "relaxed structure and formation energy", "method": {"name": "r²SCAN", "program": "dft", "known_error": "On alloys and other crystals with few anions or none in our tests, it missed measured formation enthalpies by 0.05 eV per atom and volumes by 1.5% on average. Its competing phases and elements may have used any of our builds. Put on one zero, their energies agreed within 0.13 meV per atom in nine of ten, but about one magnetic run in fifty ended in another state."}, "notes": ["A learned potential took the relaxation's first steps, and DFT finished it. No distortion of lower symmetry was looked for, except any that an order of spins or orbitals brings, so the crystal may be unstable against one.", "The hull is built from a list of measured and predicted phases of these elements, in the same method. Most of those were relaxed by a learned potential and then loosely by DFT, which in a few left the potential's cell as it was.", "In our tests the cohesive energies of 22 transition metals missed by 0.4 eV per atom on average, and a compound carries its elements' errors in proportion.", "The states at the Fermi level are averaged over about 0.1 eV.", "A label such as Nb1 counts that element's sites, in the structure's order.", "The formation energy is relative to bcc Nb, fcc Al and α-rhombohedral B.", "Our list of phases has no other structure of this formula, so none was compared."], "structure": {"cell": {"a": 3.05, "c": 13.531}, "sites": [["Nb", "1a", 0, 0, 0], ["Nb", "2e", 0, 0, 0.2464], ["Al", "1b", 0, 0, 0.5], ["B", "4h", "1/3", "2/3", 0.1247], ["B", "4h", "1/3", "2/3", 0.3806]], "relaxed_in": "r²SCAN", "before_relaxation": {"source": "a calculated one, made by putting other elements into a structure from the Materials Project or the Crystallography Open Database and relaxing it with the learned potential PET-OMat", "space_group": "P6/mmm", "cell": {"a": 3.069, "c": 13.489}, "sites": [["Nb", "1a", 0, 0, 0], ["Nb", "2e", 0, 0, 0.2491], ["Al", "1b", 0, 0, 0.5], ["B", "4h", "1/3", "2/3", 0.1258], ["B", "4h", "1/3", "2/3", 0.3809]]}}, "values": {"formation_energy_eV_per_atom": -0.574, "energy_above_hull_meV_per_atom": 43, "cohesive_energy_eV_per_atom": 6.61, "band_gap_eV": 0.0, "states_at_fermi_level_per_eV_per_atom": 0.27, "unenhanced_sommerfeld_coefficient_mJ_per_K2_per_mol_of_atoms": 0.63, "density_g_per_cm3": 5.97, "volume_Å3_per_atom": 9.09, "magnetic_order": "none", "dimensions_of_bonding": 3, "is_polar": false, "nearest_neighbours_Å": {"B–B": 1.76, "Al–B": 2.39, "Nb–B": 2.41}, "neighbours": {"Nb1": "12 B at 2.44 Å and 8 Nb (6 at 3.05 and 2 at 3.33 Å)", "Nb2": "12 B (6 at 2.41 and 6 at 2.53 Å) and 7 Nb (6 at 3.05 and 1 at 3.33 Å)", "Al": "12 B at 2.39 Å", "B1": "3 B at 1.76 Å and 6 Nb (3 at 2.41 and 3 at 2.44 Å)", "B2": "3 B at 1.76 Å, 3 Al at 2.39 Å and 3 Nb at 2.53 Å"}, "shortest_distances_of_other_pairs_Å": {"Al–Al": 3.05, "Nb–Al": 3.43}, "lowest_mixture_of_other_formulas": [{"formula": "Nb5B12", "space_group": "R-3m", "share_of_atoms": 0.85, "formation_energy_eV_per_atom": -0.719, "structure_is_from": "our own calculations"}, {"formula": "Al23B50", "space_group": "P-1", "share_of_atoms": 0.097, "formation_energy_eV_per_atom": -0.065, "structure_is_from": "the Materials Project"}, {"formula": "Al", "share_of_atoms": 0.053}], "energy_above_that_mixture_meV_per_atom": 43}, "notes_on_the_results": {"notes": ["No moments survive from a start with parallel spins."]}, "run_times": {"relaxation_and_ground_state": ["The learned potential PET-MAD, first guess at the structure, which DFT may not use (12 atoms): 10 s on 4 vCPUs (Intel Xeon).", "r²SCAN single point, 4 runs (12 atoms): from 5 s (128 k-points, spin-polarised) to 12 s (432 k-points, spin-polarised, light settings) on 4 vCPUs (Intel Xeon), summing to 34 s.", "r²SCAN relaxation (12 atoms, 432 k-points, 7 steps): 15 s on 4 vCPUs (Intel Xeon Platinum 8175M).", "r²SCAN single point with band energies (12 atoms, 507 k-points, bands at 164 k-points): 9 s on 4 vCPUs (Intel Xeon 6975P-C).", "Together these used 4.5 vCPU-minutes."]}}